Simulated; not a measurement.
{"formula": "Hf2AuIn", "space_group": "P4/mmm", "property": "relaxed structure and formation energy", "method": {"name": "r²SCAN", "program": "our DFT code", "known_error": "On alloys and other crystals with few anions or none in our tests, it missed measured formation enthalpies by 0.05 eV per atom and volumes by 1.5% on average. Its competing phases and elements may have used any of our builds. Put on one zero, their energies agreed within 0.13 meV per atom in nine of ten, but about one magnetic run in fifty ended in another state."}, "notes": ["A learned potential took the relaxation's first steps, and DFT finished it. No distortion of lower symmetry was looked for, except any that an order of spins or orbitals brings, so the crystal may be unstable against one.", "The values with spin–orbit coupling rest on a further run, with no atom moved. All the others leave it out. In our tests on six compounds, our DFT code and VASP differed by 0.01 eV per atom on average in the coupling's effect on the formation energy.", "The hull is built from a list of measured and predicted phases of these elements, in the same method. Most of those were relaxed by a learned potential and then loosely by DFT, which in a few left the potential's cell as it was.", "In our tests the cohesive energies of 22 transition metals missed by 0.4 eV per atom on average, and a compound carries its elements' errors in proportion.", "The states at the Fermi level are averaged over about 0.1 eV.", "The formation energy is relative to hcp Hf, fcc Au and tetragonal In.", "Our list of phases has no other structure of this formula, so none was compared."], "values": {"formation_energy_eV_per_atom": -0.361, "energy_above_hull_meV_per_atom": 69, "cohesive_energy_eV_per_atom": 5.0, "band_gap_eV": 0.0, "states_at_fermi_level_per_eV_per_atom": 0.65, "unenhanced_sommerfeld_coefficient_mJ_per_K2_per_mol_of_atoms": 1.54, "density_g_per_cm3": 13.76, "volume_Å3_per_atom": 20.18, "magnetic_order": "none", "formation_energy_with_spin_orbit_eV_per_atom": -0.379, "band_gap_with_spin_orbit_eV": 0.0, "states_at_fermi_level_with_spin_orbit_per_eV_per_atom": 0.68, "dimensions_of_bonding": 3, "is_polar": false, "nearest_neighbours_Å": {"Hf–Au": 2.95, "In–In": 3.1}, "neighbours": {"Hf": "4 Au at 2.95 Å, 4 Hf at 3.10 Å and 4 In at 3.12 Å [cuboctahedron]", "Au": "8 Hf at 2.95 Å and 4 Au at 3.10 Å [cuboctahedron]", "In": "4 In at 3.10 Å and 8 Hf at 3.12 Å [cuboctahedron]"}, "lowest_mixture_of_other_formulas": [{"formula": "Hf2Au", "space_group": "I4/mmm", "share_of_atoms": 0.375, "formation_energy_eV_per_atom": -0.461, "structure_is_from": "the Materials Project"}, {"formula": "HfAuIn", "space_group": "F-43m", "share_of_atoms": 0.375, "formation_energy_eV_per_atom": -0.514, "structure_is_by_analogy": true}, {"formula": "HfIn", "space_group": "P4/mmm", "share_of_atoms": 0.25, "formation_energy_eV_per_atom": -0.257, "structure_is_by_analogy": true}], "energy_above_that_mixture_meV_per_atom": 69}, "structure": {"cell": {"a": 3.101, "c": 8.393}, "sites": [["Hf", "2g", 0, 0, 0.2348], ["Au", "1c", 0.5, 0.5, 0], ["In", "1d", 0.5, 0.5, 0.5]], "relaxed_in": "r²SCAN", "before_relaxation": {"source": "a calculated one from the Alexandria database", "space_group": "P4/mmm", "cell": {"a": 3.1, "c": 8.513}, "sites": [["Hf", "2g", 0, 0, 0.236], ["Au", "1c", 0.5, 0.5, 0], ["In", "1d", 0.5, 0.5, 0.5]]}}, "notes_on_the_results": {"notes": ["No lower state came from starting with parallel or opposed spins. The first, coarse run had moments, which died in the relaxation."]}, "run_times": {"relaxation_and_ground_state": ["The learned potential PET-MAD, first guess at the structure, which DFT may not use (4 atoms): 9 s on 4 vCPUs (Intel Xeon).", "Our DFT code, r²SCAN single point, 11 runs: from 8 s (4 atoms, 384 k-points, light settings) to 23 s (8 atoms, 256 k-points, spin-polarised, light settings) on 4 vCPUs (AMD EPYC), summing to 2.4 min.", "Our DFT code, r²SCAN relaxation, 2 runs (4 atoms, 432 k-points, spin-polarised, 5 steps): 23 to 26 s each on 4 vCPUs (AMD EPYC).", "Our DFT code, r²SCAN relaxation (4 atoms, 2,560 k-points, 5 steps): 14 s on 16 vCPUs (AMD EPYC).", "Our DFT code, r²SCAN single point with band energies (4 atoms, 588 k-points, bands at 256 k-points): 12 s on 4 vCPUs (AMD EPYC).", "Our DFT code, r²SCAN single point with density of states (4 atoms, 2,000 k-points): 21 s on 4 vCPUs (AMD EPYC).", "Our DFT code, r²SCAN+SOC single point with density of states (4 atoms, 2,000 k-points): 14 s on 16 vCPUs (AMD EPYC).", "Together these used 23 vCPU-minutes."]}}